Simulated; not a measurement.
{"formula": "Bi2FeCrO6", "space_group": "R3", "property": "lattice thermal conductivity", "of": {"temperature_K": 600}, "method": {"name": "the phonons' Boltzmann equation with three-phonon, four-phonon and isotope scattering but none by spins, and wave-like tunnelling between branches, on forces from r²SCAN+U", "program": "The DFT code, phono3py 4.13 and FourPhonon 1.3, with our own scripts for the force constants", "known_error": "In our tests near 300 K, some in PBEsol, crystals that were too anharmonic for this method or had imaginary modes came out at 0.3 to 4 times the measured value."}, "notes": ["The crystal is taken as perfectly ordered, and any mixing of its elements on one kind of site, as in a solid solution, would usually lower the conductivity, and greatly if their masses differ widely.", "The forces are those of the ferrimagnetic state that was calculated, at 0 K. Heat that the spins carry is left out, and so is their scattering of phonons. That scattering would lower the lattice's part, above all where the spins are disordered. In our test at 300 K, MnF₂, MnO and MnTe, and NiO and Fe₂O₃ with a U, came out at 0.7 to 1.4 times their measured conductivities, but Cr₂O₃ at 3.4 times.", "An element's sites are numbered in the order in which the structure lists them.", "Wavevectors q are in the reciprocal axes of the conventional cell.", "The vibrations are calculated without spin–orbit coupling, which can shift them with such heavy atoms.", "The remaining notes are on the crystal's structure and ground state.", "In our tests on oxides, the gap in r²SCAN with a U missed measured ones by 0.5 eV on average, and was about as often too wide as too narrow.", "r²SCAN+U can choose the wrong magnetic order, or give one to a crystal that really has none."], "caution": "Some of these results are doubtful; see the notes after them.", "values": {"conductivity_W_per_m_K": null}, "structure": {"cell": {"a": 5.555, "c": 13.759}, "sites": [["Bi", "3a", 0, 0, 0], ["Bi", "3a", 0, 0, 0.4966], ["Fe", "3a", 0, 0, 0.223], ["Cr", "3a", 0, 0, 0.7167], ["O", "9b", 0.1052, 0.3488, 0.787], ["O", "9b", 0.1108, 0.7569, 0.2891]], "relaxed_in": "r²SCAN+U (U = 2.5 eV on Fe and 1 eV on Cr)", "starting_structure": "a calculated one from the Materials Project"}, "ground_state": {"method": "r²SCAN+U", "program": "dft", "energy_above_hull_meV_per_atom": 20, "magnetic_order": "ferrimagnetic"}, "notes_on_the_results": {"notes": ["The conductivity isn't settled, since at 600 K the calculated widths of its phonons are on average 9.4% of their frequencies, and we trust this perturbation theory only up to 8%. The fitted force constants give no imaginary phonon.", "The solution itself came to 1.96 W/(m K), as a mean over directions. That and the figures below may be far off, and count as no values. In our tests, crystals that were too anharmonic mostly came out at 0.4 to 0.9 times their measured conductivities, but CuI at 4 times. The force constants were fitted to the forces in 142 randomly displaced supercells, with Born charges found by perturbation theory with PBEsol+U, on the crystal as relaxed in that, with a U of 2.8 eV on Cr and 3.5 eV on Fe.", "By direction, the solution came to 1.98 W/(m K) in the plane of a and b, and 1.93 along c.", "The heat capacity is 3.19 MJ/(m³ K). In displacements as large as classical thermal motion's, the cubic forces are 22% of the harmonic ones. The strongest bonds set that figure, which says little of a loosely held atom. Over all the modes, most of which carry little heat, the phonons' widths are on average 9.4% of their frequencies. Four-phonon collisions make 23% of the scattering of those that carry the heat.", "Half of the heat is carried by phonons below 45 cm⁻¹, and nine tenths below 189, in a spectrum that reaches 671. Half is carried by free paths of over 19 nm, in modes that hold 0.30% of the heat capacity. Half is carried by phonons that are faster than 2.5 km/s, and half by those that live longer than 7.0 ps. These medians follow whichever modes still carry the heat, so more scattering can raise them.", "By frequency, in steps of 50 cm⁻¹ from zero, the shares of the heat are 54, 31, 2, 4, 3 and 2%, with 4% above 300. By branch, counted from the lowest at each wavevector, the first 6 carry 19, 28, 35, 1, 3 and 3%, and the other 24 together 13%.", "These are the 8 modes with the largest shares of the heat on this mesh of 729 wavevectors, each with its number of equivalent wavevectors, its frequency, speed and lifetime, and their joint share: branch 3 at q = (1/9, 0, 0), ×6, 41 cm⁻¹, 5.1 km/s, 9.0 ps, 8.8%; branch 3 at q = (0, 0, 1/3), ×2, 38 cm⁻¹, 4.5 km/s, 25 ps, 7.6%; branch 1 at q = (1/9, 0, 0), ×6, 19 cm⁻¹, 2.5 km/s, 21 ps, 5.0%; branch 3 at q = (0, 1/9, 1/3), ×6, 55 cm⁻¹, 4.4 km/s, 7.2 ps, 5.0%; branch 3 at q = (1/9, 0, 1/3), ×6, 56 cm⁻¹, 4.3 km/s, 7.0 ps, 4.7%; branch 2 at q = (0, 1/9, 1/3), ×6, 32 cm⁻¹, 2.6 km/s, 19 ps, 4.5%; branch 2 at q = (1/9, 0, 1/3), ×6, 30 cm⁻¹, 2.5 km/s, 17 ps, 3.9%; branch 2 at q = (1/9, 0, 0), ×6, 22 cm⁻¹, 2.7 km/s, 14 ps, 3.8%. The modes nearest Γ also stand for the longer waves that the mesh misses, so their shares, and those of the lowest frequencies, depend on the mesh. The four-phonon rates are sampled at random, so the lifetime and share of a mode that is scattered mostly that way can be far off.", "It would be 20% higher without four-phonon scattering, the same with one isotope of each element, and the same by relaxation times, which treat every collision as resisting the flow. Tunnelling between modes gives 36% of it, or 0.71 W/(m K), which is left out of the shares of the heat above. Our own correction for the longest sound waves, which phono3py's mesh samples poorly, gives 13% of the conductivity. In grains of 100 nm, whose walls scatter every phonon, it is 1.68 W/(m K), or 86% as much. That includes 0.71 W/(m K) of tunnelling, which was calculated again with the walls' scattering added to the modes' widths. Of the heat in those grains, tunnelling aside, half is carried below 54 cm⁻¹ and nine tenths below 219, and the lowest three branches carry 75%. With tunnelling, the conductivity within such a grain is 1.73 W/(m K) along a, 1.73 along b and 1.58 along c. Tunnelling isn't calculated again for the mean values without four-phonon scattering and with one isotope of each element, but is held at 0.71 W/(m K).", "By the fitted force constants, the lowest optical mode at Γ is 83 cm⁻¹, moving the atoms mostly perpendicular to c, with 86% of its kinetic energy on Bi (50% on Bi2 and 37% on Bi1); and the lowest mode of the waves that double the cell, at q = (0, 1/2, 1), is 59 cm⁻¹, moving the atoms mostly perpendicular to c, with 96% of its kinetic energy on Bi (65% on Bi2 and 31% on Bi1). A mode can be low because its atoms are heavy, so these shares needn't show which atom is held most loosely.", "At 600 K its phonons are strongly damped. Heat then also shifts their frequencies, which is left out, and can change the value by a third or more.", "A separate calculation of its harmonic spectrum, by frozen waves, found no imaginary mode at its own wavevectors."]}, "run_times": {"this_property": ["Drawing of randomly displaced supercells: 2 s on 4 vCPUs (AMD EPYC).", "r²SCAN+U single point, 120 runs (spin-polarised): from 10 s (30 atoms, 18 k-points) to 40 s (50 atoms, 20 k-points) on 16 vCPUs, summing to 40 min.", "r²SCAN+U single point, 26 runs (30 atoms, 12 k-points, spin-polarised): 28 to 35 s each on 4 vCPUs (AMD EPYC), summing to 14 min.", "PBEsol+U single point, 2 runs (10 atoms, spin-polarised): 8 s (4×4×4 k-mesh) and 23 s (7×7×7 k-mesh) on 4 vCPUs (AMD EPYC).", "PBEsol+U relaxation (10 atoms, 4×4×4 k-mesh, spin-polarised, 7 steps): 20 s on 4 vCPUs (AMD EPYC).", "PBEsol+U single point with band energies (10 atoms, 7×7×7 k-mesh, bands at 92 k-points, spin-polarised): 11 s on 16 vCPUs (AMD EPYC).", "PBEsol+U single point with band energies (10 atoms, 7×7×7 k-mesh, bands at 51 k-points, spin-polarised): 29 s on 4 vCPUs (AMD EPYC).", "PBEsol+U DFPT permittivity and Born charges with their ground state (10 atoms, 6×6×6 k-mesh, further k-points of its own for the field's response, spin-polarised): 30 s on 16 vCPUs (AMD EPYC).", "phono3py and FourPhonon, phonon Boltzmann transport with three-phonon scattering and randomly sampled four-phonon processes, after a fit of force constants to given forces (10 atoms, 729 three-phonon q-points): 2.9 min on 16 vCPUs (AMD EPYC).", "Together these used 13 vCPU-hours."]}}